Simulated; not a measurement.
{"formula": "BaCuO2", "space_group": "Cmcm", "property": "altermagnetism and spin splitting", "method": {"name": "r²SCAN", "program": "dft", "known_error": "Its classing of a given order agreed with a second analysis for all 137 antiferromagnets in our tests, so it is as sure as the calculated order and structure."}, "notes": ["The remaining notes are on the crystal's structure and ground state.", "r²SCAN can choose the wrong magnetic order, or give one to a crystal that really has none."], "caution": "The crystal's structure or ground state is in some doubt; see the notes after the results.", "structure": {"cell": {"a": 5.884, "b": 9.268, "c": 4.752}, "sites": [["Ba", "4c", 0, 0.3487, 0.25], ["Cu", "4a", 0, 0, 0], ["O", "8g", 0.2247, 0.0891, 0.25]], "relaxed_in": "r²SCAN", "starting_structure": "a calculated one from the Alexandria database"}, "values": {"is_altermagnet": false, "largest_spin_moment_within_a_sphere_μB": 0.57, "best_other_order_less_best_altermagnet_meV_per_magnetic_atom": -20}, "ground_state": {"method": "r²SCAN", "program": "dft", "energy_above_hull_meV_per_atom": 21, "magnetic_order": "antiferromagnetic"}, "notes_on_the_results": {"notes": ["In the calculated order, spins are parallel out to 4.75 Å, and opposed in half of the Cu–Cu pairs at 5.49 Å and in all at 5.88 Å. The real crystal's pattern can be another.", "It isn't an altermagnet, since a translation takes one spin's atoms to the other's, which makes the two spins' bands the same at every k-point. Of the orders that were searched, the best altermagnet lies 20 meV per Cu higher. That compares the best order of each sort on the structure and k-points of the search's rougher runs, and so leaves out what each gains by relaxing.", "The remaining notes are on the crystal's structure and ground state.", "The crystal lies 21 meV per atom above another structure of this formula, one from the Materials Project in space group Cmcm too but with its atoms arranged differently.", "Without a U, the gap in r²SCAN of a compound with moments on an open d shell can be several times too narrow."]}}